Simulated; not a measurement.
{"material": "amorphous SiO₂/largely crystalline HfO₂ with an oxide layer of 50% Rb and 50% Tb", "family": "dipole layers between amorphous silica and largely crystalline hafnia", "design": {"dopant": "Rb", "codopant": "Tb", "share": 50}, "added_cations_1e14_per_cm2": {"Rb": 3.63, "Tb": 3.63}, "method": "Learned potentials made this structure. NEP89 quenched the two films, and PET-MAD relaxed them, and then, with every mass set to 25 u, melted the middle of the stack at 5000 K, held it at 3200 K for 4.5 ps, cooled it to 1400 K in 9 ps and then to 100 K, and relaxed it. r²SCAN in our DFT code at 500 eV (PAW, Γ point, dipole correction) then relaxed it for up to 12 steps, towards 0.12 eV/Å. Atoms tagged 0 stayed where the potentials put them, and those tagged 2 moved as one body. The undoped stacks' and crystalline oxides' values were calculated beforehand in our DFT code, with the same PAW files. A threshold shift is the vacuum step of a blank, which is the same stack with a layer of HfO₂, less this stack's. The learned potential is poor for open 4f shells, so it melted Y in place of Tb, and only the DFT relaxation tells the two apart. There Tb is trivalent, with its 4f electrons held in the core, so their levels are left out of the gap.", "check_against_measurements": "This method missed its check: for six elements, differences between mean shifts were 0.32 V off, where 0.25 was allowed and predicting no change gives 0.44. That supports a large change's direction, and not its size. The other quantities are unchecked. No measured shift was compared for Rb. No measured shift was compared for Tb.", "limits": "There is no silicon channel, gate metal or fixed charge, and the layer was put at the interface by hand. The potentials have no explicit long-range electrostatics. PET-MAD's energies favour large dipoles more than r²SCAN's do, so it probably exaggerates differences between layers. The slab's free faces can set its gap. The melt's height is fixed by an assumed volume for each oxide, which the added thickness mostly repeats.", "note": "This is one small glass. Its step scatters from glass to glass by 0.6 to 1.2 V, depending on the layer, so only the mean of many is a prediction. A state's shares are as our DFT code divides it among the atoms, and another division would give other shares.", "caution": "Some of these results are doubtful; see the notes after them.", "zero_of_the_shifts": "The blank only adds HfO₂ to HfO₂, which should shift nothing, yet its vacuum step lies 0.26 ± 0.05 V from that of the stack with no layer, for an unknown cause. So the zero of these shifts is unsure by about that much, and those from the blank were mostly more negative than the measured ones.", "threshold_shift_of_all_cells_V": {"mean": -1.155, "standard_error": 0.095, "cells": 125, "mean_from_the_stack_with_no_layer": -0.887}, "r2SCAN": {"vacuum_step_hafnia_less_silica_eV": -0.965, "slab_gap_eV": 4.258, "highest_filled_state_shares": {"Si": 0.0, "O": 0.94, "Hf": 0.05, "Tb": 0.01, "Rb": 0.01}, "lowest_empty_state_shares": {"Si": 0.0, "O": 0.4, "Hf": 0.6, "Tb": 0.0, "Rb": 0.0}, "threshold_shift_V": -1.01, "largest_force_left_eV_per_angstrom": 0.204, "dopants": {"Rb": {"effective_coordination_number": 7.14, "oxygen_bond_angstrom": 3.041, "share_of_its_oxygens_on_Si": 0.71, "share_of_its_oxygens_on_Hf": 0.25}, "Tb": {"effective_coordination_number": 4.82, "oxygen_bond_angstrom": 2.251, "share_of_its_oxygens_on_Si": 0.36, "share_of_its_oxygens_on_Hf": 0.57}}, "Si_O_Si_bridges": 46, "oxygens_on_one_Si": 5, "O_O_bonds": 0}, "structure_from_the_learned_potentials": {"cell_angstrom": [10.5, 10.5, 30.0], "elements": "Si Si O O O Si O Si Si O O Si O O Si O O O O O O Si O O Si Si Si Si O O O Si O O O O Si O Si O O O O O Si O O O Si O O Si O Si O O Si O O O Si O Si O O O O O Si O Si O O O O Hf O Hf O Hf O O Hf O Hf Hf O O Hf O O O Hf O Hf O Hf O O O Hf O Hf O Hf Hf O Hf O O O O O O O O O O O O Hf O O O O Hf Hf O O Hf O O O Hf Hf Hf O Hf O O Hf O O O O O Tb O O Rb Tb Tb O Rb O O O Tb Rb Rb", "tags": "0110110001000111101101101011110110011101111111001001001110100000110001002121111122221222211212122111112211122121112121212212121212222122211122111111111111111111", "positions_angstrom": [[5.265, 9.789, 6.552], [7.383, 5.905, 9.6], [2.295, 5.447, 13.403], [4.364, 3.748, 6.957], [8.54, 5.38, 10.643], [1.422, 4.377, 12.613], [2.082, 4.79, 7.608], [4.171, 7.804, 8.566], [0.012, 1.104, 7.279], [4.806, 9.393, 12.069], [4.382, 6.175, 8.285], [0.307, 8.926, 6.288], [2.952, 1.602, 7.762], [10.469, 1.316, 13.098], [10.296, 8.002, 11.664], [8.297, 2.819, 13.496], [7.343, 5.295, 13.014], [5.263, 8.869, 7.93], [9.628, 3.05, 11.29], [7.768, 7.235, 14.749], [6.665, 4.502, 9.078], [5.185, 7.808, 11.436], [1.742, 2.936, 9.481], [0.81, 10.486, 6.391], [0.763, 10.394, 13.268], [8.231, 9.89, 6.524], [2.639, 7.006, 12.942], [7.714, 6.886, 13.179], [2.27, 3.053, 12.229], [10.305, 9.513, 12.267], [0.596, 0.721, 8.777], [6.957, 3.728, 12.971], [0.234, 3.84, 13.602], [3.448, 6.298, 5.916], [4.139, 8.991, 5.626], [9.232, 7.167, 12.58], [3.93, 10.456, 12.906], [4.361, 1.483, 12.396], [2.056, 1.378, 9.095], [4.097, 6.848, 12.243], [9.634, 8.105, 10.133], [2.767, 7.744, 14.358], [6.296, 6.874, 10.289], [6.007, 3.378, 14.197], [9.879, 4.507, 10.588], [4.281, 3.62, 10.739], [1.498, 8.148, 5.496], [10.365, 4.466, 9.084], [9.797, 2.721, 12.875], [6.758, 9.815, 5.866], [2.825, 8.132, 7.707], [5.77, 3.482, 10.029], [8.307, 6.558, 8.377], [2.994, 7.885, 6.1], [4.166, 8.118, 10.115], [2.959, 1.081, 10.392], [3.453, 2.347, 11.363], [8.932, 0.849, 6.916], [1.353, 7.521, 12.003], [9.318, 9.075, 5.598], [3.603, 5.219, 7.177], [0.397, 2.699, 7.169], [4.455, 2.186, 7.564], [5.073, 0.924, 6.727], [6.662, 3.216, 11.414], [0.665, 5.095, 11.382], [5.297, 2.321, 8.963], [10.45, 8.149, 7.706], [1.056, 3.74, 8.277], [6.565, 7.808, 12.491], [9.045, 8.014, 8.535], [8.076, 9.159, 7.958], [2.094, 5.668, 24.444], [3.683, 7.371, 18.728], [9.089, 5.668, 24.44], [9.091, 8.47, 18.991], [0.394, 7.444, 18.823], [3.746, 5.953, 20.305], [9.316, 8.968, 17.04], [7.305, 0.398, 20.388], [9.083, 2.858, 24.5], [2.088, 0.417, 24.45], [0.34, 1.709, 24.078], [0.344, 0.456, 22.494], [9.243, 3.34, 18.976], [9.096, 9.547, 22.98], [9.094, 0.419, 24.452], [0.34, 3.182, 22.692], [3.842, 6.958, 24.076], [7.257, 9.776, 18.747], [3.795, 4.658, 18.621], [5.591, 8.108, 24.503], [7.353, 5.854, 20.286], [5.587, 0.417, 24.436], [2.082, 8.656, 19.09], [7.349, 0.45, 22.494], [2.092, 4.295, 22.972], [9.158, 4.512, 20.815], [0.628, 2.39, 19.724], [1.668, 2.235, 17.17], [5.37, 3.338, 19.012], [5.598, 9.708, 20.856], [9.087, 4.293, 22.974], [7.327, 5.704, 22.494], [0.372, 5.968, 20.337], [4.01, 0.575, 20.375], [8.791, 1.723, 20.156], [5.584, 4.298, 22.976], [2.094, 2.86, 24.501], [9.064, 7.003, 20.521], [2.092, 8.11, 24.502], [0.206, 10.055, 18.915], [2.088, 10.118, 20.734], [7.36, 4.281, 18.909], [7.346, 8.428, 22.691], [5.828, 1.708, 20.151], [5.587, 5.666, 24.454], [9.052, 9.725, 20.843], [3.829, 0.448, 22.489], [0.297, 4.7, 18.635], [5.592, 9.539, 22.973], [5.584, 2.858, 24.501], [2.083, 7.167, 20.664], [3.842, 8.424, 22.683], [7.395, 7.225, 18.624], [3.836, 1.708, 24.07], [2.018, 3.405, 18.681], [3.838, 3.172, 22.675], [5.511, 4.526, 20.796], [7.341, 6.957, 24.078], [0.344, 8.428, 22.681], [0.346, 5.705, 22.489], [7.334, 3.178, 22.681], [0.118, 0.685, 20.482], [0.344, 6.962, 24.072], [2.093, 9.546, 22.974], [3.846, 5.701, 22.492], [5.547, 8.4, 18.906], [3.499, 2.254, 19.486], [5.585, 6.992, 20.404], [7.337, 1.711, 24.072], [9.096, 8.108, 24.504], [2.084, 4.595, 20.744], [5.716, 2.795, 17.172], [5.439, 8.399, 16.849], [7.52, 0.322, 15.177], [7.434, 8.949, 16.056], [2.291, 10.384, 12.714], [1.905, 9.257, 17.174], [7.45, 0.076, 12.202], [7.329, 2.259, 15.806], [3.555, 9.02, 15.868], [4.242, 10.463, 14.486], [0.242, 6.957, 15.718], [9.076, 2.316, 17.253], [3.984, 9.871, 18.841], [0.738, 10.09, 14.83], [0.301, 0.365, 16.816], [5.55, 5.639, 15.924], [3.496, 2.606, 15.1]]}, "structure_after_r2SCAN": {"cell_angstrom": [10.5, 10.5, 30.0], "elements": "Si Si O O O Si O Si Si O O Si O O Si O O O O O O Si O O Si Si Si Si O O O Si O O O O Si O Si O O O O O Si O O O Si O O Si O Si O O Si O O O Si O Si O O O O O Si O Si O O O O Hf O Hf O Hf O O Hf O Hf Hf O O Hf O O O Hf O Hf O Hf O O O Hf O Hf O Hf Hf O Hf O O O O O O O O O O O O Hf O O O O Hf Hf O O Hf O O O Hf Hf Hf O Hf O O Hf O O O O O Tb O O Rb Tb Tb O Rb O O O Tb Rb Rb", "tags": "0110110001000111101101101011110110011101111111001001001110100000110001002121111122221222211212122111112211122121112121212212121212222122211122111111111111111111", "positions_angstrom": [[5.265, 9.789, 6.552], [7.356, 5.921, 9.583], [2.199, 5.438, 13.395], [4.364, 3.748, 6.957], [8.525, 5.405, 10.616], [1.362, 4.337, 12.6], [2.082, 4.79, 7.608], [4.171, 7.804, 8.566], [0.012, 1.104, 7.279], [4.726, 9.373, 12.071], [4.382, 6.175, 8.285], [0.307, 8.926, 6.288], [2.952, 1.602, 7.762], [10.376, 1.282, 12.99], [10.18, 7.961, 11.659], [8.195, 2.773, 13.467], [7.187, 5.209, 12.818], [5.263, 8.869, 7.93], [9.549, 3.05, 11.262], [7.467, 6.981, 14.681], [6.665, 4.502, 9.078], [5.082, 7.799, 11.435], [1.74, 2.936, 9.478], [0.81, 10.486, 6.391], [0.702, 10.386, 13.203], [8.231, 9.89, 6.524], [2.491, 7.002, 12.872], [7.562, 6.772, 13.109], [2.251, 3.039, 12.228], [10.224, 9.456, 12.284], [0.596, 0.721, 8.777], [6.865, 3.635, 12.89], [0.167, 3.784, 13.581], [3.448, 6.298, 5.916], [4.139, 8.991, 5.626], [9.093, 7.136, 12.576], [3.87, 10.426, 12.936], [4.32, 1.445, 12.424], [2.056, 1.378, 9.095], [3.975, 6.816, 12.207], [9.551, 8.122, 10.133], [2.566, 7.804, 14.234], [6.257, 6.888, 10.249], [5.81, 3.299, 14.027], [9.833, 4.5, 10.568], [4.29, 3.611, 10.758], [1.498, 8.148, 5.496], [10.365, 4.466, 9.084], [9.693, 2.696, 12.846], [6.758, 9.815, 5.866], [2.825, 8.132, 7.707], [5.77, 3.467, 10.016], [8.307, 6.558, 8.377], [2.994, 7.885, 6.1], [4.107, 8.128, 10.105], [2.967, 1.087, 10.384], [3.457, 2.334, 11.381], [8.932, 0.849, 6.916], [1.234, 7.462, 11.891], [9.318, 9.075, 5.598], [3.603, 5.219, 7.177], [0.397, 2.699, 7.169], [4.455, 2.186, 7.564], [5.073, 0.924, 6.727], [6.667, 3.074, 11.341], [0.616, 5.056, 11.38], [5.297, 2.321, 8.963], [10.45, 8.149, 7.706], [1.056, 3.74, 8.277], [6.447, 7.769, 12.47], [9.045, 8.014, 8.535], [8.076, 9.159, 7.958], [1.256, 5.186, 24.148], [2.89, 6.95, 18.49], [8.252, 5.186, 24.144], [8.264, 8.015, 18.736], [-0.446, 6.993, 18.581], [2.935, 5.489, 20.017], [8.538, 8.508, 16.806], [6.472, -0.064, 20.095], [8.245, 2.376, 24.204], [1.251, -0.065, 24.154], [-0.497, 1.227, 23.782], [-0.493, -0.026, 22.198], [8.442, 2.919, 18.774], [8.259, 9.065, 22.684], [8.257, -0.063, 24.156], [-0.498, 2.7, 22.396], [3.004, 6.475, 23.78], [6.461, 9.364, 18.422], [2.978, 4.189, 18.313], [4.754, 7.625, 24.207], [6.516, 5.396, 20.004], [4.75, -0.065, 24.14], [1.234, 8.19, 18.794], [6.512, -0.032, 22.198], [1.255, 3.813, 22.677], [8.323, 4.053, 20.554], [-0.197, 1.968, 19.514], [0.896, 1.768, 16.952], [4.557, 2.868, 18.73], [4.753, 9.223, 20.522], [8.249, 3.811, 22.678], [6.49, 5.222, 22.198], [-0.445, 5.519, 20.074], [3.173, 0.101, 20.059], [7.955, 1.25, 19.857], [4.747, 3.815, 22.681], [1.256, 2.378, 24.205], [8.233, 6.533, 20.255], [1.254, 7.628, 24.206], [-0.618, 9.641, 18.612], [1.269, 9.645, 20.429], [6.539, 3.831, 18.622], [6.508, 7.946, 22.395], [4.996, 1.229, 19.857], [4.749, 5.183, 24.159], [8.22, 9.255, 20.548], [2.992, -0.034, 22.193], [-0.51, 4.267, 18.38], [4.755, 9.057, 22.677], [4.747, 2.376, 24.205], [1.261, 6.691, 20.383], [3.005, 7.942, 22.387], [6.563, 6.795, 18.379], [2.999, 1.226, 23.774], [1.198, 2.954, 18.447], [3.001, 2.69, 22.379], [4.68, 4.044, 20.504], [6.503, 6.475, 23.782], [-0.493, 7.946, 22.385], [-0.492, 5.223, 22.193], [6.497, 2.696, 22.386], [-0.714, 0.232, 20.186], [-0.493, 6.479, 23.776], [1.256, 9.064, 22.679], [3.008, 5.219, 22.196], [4.75, 7.943, 18.619], [2.684, 1.814, 19.253], [4.766, 6.515, 20.136], [6.5, 1.229, 23.776], [8.259, 7.625, 24.208], [1.27, 4.127, 20.466], [4.963, 2.149, 16.953], [4.692, 8.082, 16.586], [7.563, 0.062, 15.067], [6.709, 8.719, 15.781], [2.232, 10.39, 12.665], [1.006, 8.672, 16.906], [7.442, 0.03, 12.052], [6.702, 1.929, 15.644], [2.846, 9.159, 15.891], [4.165, 10.394, 14.518], [-0.321, 6.49, 15.676], [8.387, 1.966, 17.035], [3.155, 9.489, 18.431], [0.731, 10.137, 14.771], [-0.67, -0.018, 16.488], [4.765, 5.673, 15.123], [2.879, 2.428, 15.071]]}, "notes_on_the_results": {"known_limit": "Where our DFT code holds a lanthanide's 4f shell in the core, it uses pslibrary's PAW files with an added f projector. That projector was set by agreement with VASP, so a repeat in VASP isn't wholly independent. "}, "run_times": ["melt and quench of 2 cells with the learned potential PET-MAD, 64 runs (160 atoms): 2,003 to 4,885 s each on 4 vCPUs (AMD EPYC, Intel Xeon).", "r²SCAN relaxation in our DFT code, 125 runs (160 atoms): 117 to 984 s each on 16 vCPUs (AMD EPYC, Intel Xeon).", "HSE06 single point in our DFT code, 4 runs (160 atoms): 508 to 634 s each on 16 vCPUs (AMD EPYC)."]}